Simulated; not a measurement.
{"material": "amorphous SiO₂/largely crystalline HfO₂ with an oxide layer of Ga, at 3.6×10¹⁴ cations/cm²", "family": "thinner and thicker dipole layers between amorphous silica and largely crystalline hafnia", "design": {"dopant": "Ga", "codopant": null, "share": 50, "cations": 4}, "added_cations_1e14_per_cm2": {"Ga": 3.63}, "method": "Learned potentials made this structure. NEP89 quenched the two films, and PET-MAD relaxed them, and then, with every mass set to 25 u, melted the middle of the stack at 5000 K, held it at 3200 K for 4.5 ps, cooled it to 1400 K in 9 ps and then to 100 K, and relaxed it. r²SCAN at 500 eV (PAW, Γ point, dipole correction) then relaxed it for up to 12 steps, towards 0.12 eV/Å. Atoms tagged 0 stayed where the potentials put them, and those tagged 2 moved as one body. The undoped stacks' and crystalline oxides' values were calculated beforehand in the DFT code, with the same PAW files. A threshold shift is the vacuum step of a blank, which is the same stack with a layer of HfO₂, less this stack's. The blank's layer has as many cations as this one. What HSE06 adds to the blank is taken from a blank with eight. No cell was tested for whether bonds still join the silica to the hafnia.", "check_against_measurements": "At this dose the method failed its check. With La, Al and Y, mean shifts from the blank were 0.165 V off, where predicting no shift gives 0.166, though the three came out in the measured order. From the stack with no layer, which wasn't the check's zero, they were 0.05 V off. The measured values were interpolated or scaled from other doses, and the other elements and quantities are unchecked at this one. No measured shift was compared for Ga.", "limits": "There is no silicon channel, gate metal or fixed charge, and the layer was put at the interface by hand. The potentials have no explicit long-range electrostatics. PET-MAD's energies favour large dipoles more than r²SCAN's do, so it probably exaggerates differences between layers. The slab's free faces can set its gap. The melt's height is fixed by an assumed volume for each oxide, which the added thickness mostly repeats.", "note": "This is one small glass. Its step scatters from glass to glass by 0.6 to 1.2 V, depending on the layer, so only the mean of many is a prediction. A state's shares are as the DFT code divides it among the atoms, and another division would give other shares.", "zero_of_the_shifts": "The blank only adds HfO₂ to HfO₂, which should shift nothing, yet its vacuum step lies 0.21 ± 0.05 V from that of the stack with no layer, for an unknown cause. So the zero of these shifts is unsure by about that much, and those from the blank were mostly more negative than the measured ones.", "threshold_shift_of_all_cells_V": {"mean": 0.1, "standard_error": 0.074, "cells": 126, "mean_from_the_stack_with_no_layer": 0.311}, "r2SCAN": {"vacuum_step_hafnia_less_silica_eV": -2.109, "slab_gap_eV": 3.887, "highest_filled_state_shares": {"O": 0.93, "Si": 0.0, "Hf": 0.05, "Ga": 0.02}, "lowest_empty_state_shares": {"O": 0.49, "Si": 0.03, "Hf": 0.1, "Ga": 0.39}, "threshold_shift_V": 0.243, "largest_force_left_eV_per_angstrom": 0.072, "dopants": {"Ga": {"effective_coordination_number": 3.62, "oxygen_bond_angstrom": 1.844, "share_of_its_oxygens_on_Si": 0.33, "share_of_its_oxygens_on_Hf": 0.73}}, "Si_O_Si_bridges": 44, "oxygens_on_one_Si": 8, "O_O_bonds": 0}, "structure_from_the_learned_potentials": {"cell_angstrom": [10.5, 10.5, 28.0], "elements": "O Si O O Si Si O O O O O Si O Si O Si O O Si O O O O Si Si O Si O Si O Si O O O Si Si O O Si O O O Si O Si O Si Si Si O O O Si Si O O O Si O O O O O O O Si O O O O O O O O O Hf Hf O O O O O O O O Hf O O O O O O O Hf O O O O O O Hf Hf O O O O Hf O Hf Hf O O O Hf Hf O O O O Hf O O O Hf O Hf O O O Hf Hf Hf O Hf O Hf O Hf Hf Hf Hf O O Hf O Ga O O Ga O O O Ga Ga", "tags": "1000001100100110001011011011110010101011100100010011000011100010000010102122111222221221122212122111122111111221111212211121222222222211112211111111111111", "positions_angstrom": [[8.427, 9.458, 9.852], [5.124, 1.172, 6.464], [5.323, 3.706, 8.802], [8.865, 1.651, 6.167], [7.66, 2.62, 6.686], [10.136, 1.412, 7.137], [0.297, 10.29, 16.884], [3.002, 0.574, 10.745], [8.237, 4.099, 6.433], [4.528, 6.225, 8.808], [9.566, 8.861, 12.086], [8.641, 9.618, 8.294], [7.549, 8.554, 5.442], [2.354, 1.571, 13.502], [2.494, 2.824, 12.445], [0.167, 6.698, 8.828], [8.772, 8.165, 7.592], [3.753, 8.69, 9.269], [2.766, 9.892, 9.612], [9.89, 0.076, 8.015], [8.849, 3.015, 10.566], [3.712, 0.725, 13.763], [0.75, 8.021, 8.032], [9.561, 7.239, 11.755], [1.394, 0.347, 11.2], [2.434, 0.303, 8.328], [6.598, 7.612, 11.54], [8.01, 6.797, 11.542], [2.229, 3.994, 11.307], [3.336, 4.168, 10.157], [5.025, 7.752, 8.852], [9.002, 6.321, 5.623], [6.367, 1.979, 10.561], [10.246, 2.674, 8.166], [7.55, 2.124, 14.404], [6.013, 2.256, 8.999], [8.423, 0.778, 11.733], [3.163, 4.462, 7.404], [10.294, 2.676, 9.859], [10.161, 6.513, 13.044], [6.977, 9.146, 12.047], [3.552, 1.296, 6.084], [1.809, 5.321, 7.102], [1.266, 0.557, 12.785], [9.44, 5.14, 6.652], [1.423, 5.681, 8.655], [2.34, 0.419, 6.718], [7.739, 2.202, 11.43], [8.935, 7.883, 5.983], [7.305, 10.165, 7.569], [1.404, 9.388, 10.425], [6.066, 5.526, 15.014], [4.047, 4.688, 8.796], [1.264, 8.144, 6.483], [5.156, 1.198, 8.102], [0.493, 4.634, 6.382], [6.135, 7.815, 9.998], [8.365, 9.73, 11.431], [0.313, 1.238, 10.392], [9.471, 5.82, 8.129], [0.996, 1.225, 6.312], [10.416, 8.448, 5.579], [7.391, 2.799, 12.926], [2.024, 6.709, 6.236], [6.22, 2.295, 5.974], [6.49, 9.203, 6.521], [7.465, 2.416, 8.29], [5.609, 8.139, 7.376], [10.332, 6.97, 10.36], [2.268, 9.375, 6.195], [0.825, 3.725, 10.511], [5.518, 10.246, 5.786], [4.387, 5.072, 22.508], [0.144, 6.95, 16.954], [6.872, 10.321, 20.74], [8.346, 3.322, 22.127], [6.741, 8.496, 17.321], [1.495, 5.106, 15.098], [6.306, 1.065, 14.935], [1.622, 3.318, 20.741], [4.389, 8.57, 22.504], [6.869, 3.322, 20.745], [9.594, 3.33, 20.54], [4.39, 1.571, 22.505], [7.62, 3.033, 15.752], [5.757, 5.072, 21.035], [4.347, 10.323, 20.548], [3.085, 1.75, 18.129], [5.445, 3.305, 17.153], [1.622, 6.818, 20.744], [1.947, 1.566, 22.555], [9.642, 1.574, 22.493], [8.284, 4.759, 18.08], [0.508, 5.069, 21.026], [7.962, 10.2, 16.8], [7.201, 8.573, 22.556], [1.946, 5.066, 22.556], [8.276, 1.724, 18.286], [2.639, 6.924, 16.984], [5.553, 1.42, 18.927], [1.487, 1.476, 16.872], [0.511, 8.567, 21.024], [4.343, 6.824, 20.549], [5.516, 5.21, 18.888], [5.473, 8.629, 18.924], [5.512, 6.977, 12.488], [4.444, 9.98, 15.073], [0.273, 1.47, 18.871], [6.52, 5.158, 16.876], [0.512, 1.568, 21.023], [7.202, 1.57, 22.555], [4.012, 8.179, 14.608], [2.939, 8.685, 18.745], [9.389, 10.33, 18.396], [6.606, 1.635, 17.123], [1.947, 8.57, 22.555], [2.87, 10.122, 16.537], [6.871, 6.821, 20.745], [1.624, 10.319, 20.738], [1.414, 5.265, 17.019], [5.353, 6.95, 17.001], [3.05, 4.793, 18.203], [9.64, 5.074, 22.501], [9.598, 3.297, 18.464], [9.642, 8.57, 22.496], [8.348, 6.82, 22.128], [4.342, 3.327, 20.55], [9.594, 6.822, 20.539], [7.2, 5.071, 22.558], [3.092, 3.317, 22.134], [8.348, 10.32, 22.125], [5.759, 1.571, 21.033], [9.598, 10.322, 20.539], [3.094, 10.318, 22.131], [8.254, 8.575, 18.706], [9.255, 6.732, 18.38], [0.252, 8.641, 18.901], [4.061, 6.736, 18.461], [3.094, 6.817, 22.134], [5.76, 8.572, 21.033], [4.079, 10.39, 18.476], [7.836, 6.853, 16.917], [0.219, 5.134, 18.876], [1.524, 8.573, 17.323], [2.178, 5.382, 12.109], [4.192, 3.349, 18.571], [0.531, 3.293, 17.028], [5.399, 10.325, 16.94], [1.143, 5.678, 13.498], [8.738, 0.976, 14.356], [1.824, 1.945, 14.991], [6.499, 8.759, 15.055], [5.417, 7.036, 14.296], [7.724, 10.102, 14.923]]}, "structure_after_r2SCAN": {"cell_angstrom": [10.5, 10.5, 28.0], "elements": "O Si O O Si Si O O O O O Si O Si O Si O O Si O O O O Si Si O Si O Si O Si O O O Si Si O O Si O O O Si O Si O Si Si Si O O O Si Si O O O Si O O O O O O O Si O O O O O O O O O Hf Hf O O O O O O O O Hf O O O O O O O Hf O O O O O O Hf Hf O O O O Hf O Hf Hf O O O Hf Hf O O O O Hf O O O Hf O Hf O O O Hf Hf Hf O Hf O Hf O Hf Hf Hf Hf O O Hf O Ga O O Ga O O O Ga Ga", "tags": "1000001100100110001011011011110010101011100100010011000011100010000010102122111222221221122212122111122111111221111212211121222222222211112211111111111111", "positions_angstrom": [[8.421, 9.518, 9.856], [5.124, 1.172, 6.464], [5.323, 3.706, 8.802], [8.865, 1.651, 6.167], [7.66, 2.62, 6.686], [10.136, 1.412, 7.137], [0.13, 10.558, 16.773], [3.011, 0.587, 10.74], [8.237, 4.099, 6.433], [4.528, 6.225, 8.808], [9.545, 8.937, 12.086], [8.641, 9.618, 8.294], [7.549, 8.554, 5.442], [2.224, 1.744, 13.439], [2.34, 2.975, 12.385], [0.167, 6.698, 8.828], [8.772, 8.165, 7.592], [3.753, 8.69, 9.269], [2.767, 9.895, 9.612], [9.89, 0.076, 8.015], [8.822, 3.054, 10.511], [3.636, 1.014, 13.721], [0.75, 8.021, 8.032], [9.524, 7.318, 11.742], [1.4, 0.393, 11.174], [2.434, 0.303, 8.328], [6.561, 7.719, 11.523], [7.963, 6.893, 11.589], [2.15, 4.119, 11.226], [3.308, 4.167, 10.129], [5.025, 7.752, 8.852], [9.002, 6.321, 5.623], [6.353, 1.97, 10.557], [10.246, 2.674, 8.166], [7.474, 2.374, 14.332], [6.013, 2.256, 8.999], [8.415, 0.858, 11.764], [3.163, 4.462, 7.404], [10.277, 2.728, 9.835], [10.143, 6.594, 13.027], [6.95, 9.254, 12.023], [3.552, 1.296, 6.084], [1.809, 5.321, 7.102], [1.236, 0.618, 12.757], [9.44, 5.14, 6.652], [1.423, 5.681, 8.655], [2.34, 0.419, 6.718], [7.725, 2.266, 11.396], [8.935, 7.883, 5.983], [7.305, 10.165, 7.569], [1.388, 9.425, 10.419], [5.94, 5.767, 14.908], [4.047, 4.688, 8.796], [1.264, 8.144, 6.483], [5.156, 1.198, 8.102], [0.493, 4.634, 6.382], [6.16, 7.867, 9.964], [8.355, 9.814, 11.424], [0.334, 1.315, 10.388], [9.471, 5.82, 8.129], [0.996, 1.225, 6.312], [10.416, 8.448, 5.579], [7.366, 2.982, 12.832], [2.024, 6.709, 6.236], [6.22, 2.295, 5.974], [6.49, 9.203, 6.521], [7.465, 2.416, 8.29], [5.609, 8.139, 7.376], [10.28, 7.014, 10.345], [2.268, 9.375, 6.195], [0.743, 3.849, 10.458], [5.518, 10.246, 5.786], [4.202, 5.359, 22.371], [-0.007, 7.204, 16.8], [6.687, 10.607, 20.604], [8.162, 3.608, 21.991], [6.586, 8.76, 17.206], [1.557, 5.289, 15.0], [6.21, 1.329, 14.823], [1.437, 3.604, 20.605], [4.205, 8.856, 22.368], [6.684, 3.609, 20.608], [9.409, 3.616, 20.403], [4.205, 1.858, 22.368], [7.491, 3.304, 15.67], [5.572, 5.359, 20.898], [4.162, 10.61, 20.411], [2.922, 2.035, 17.994], [5.285, 3.578, 17.035], [1.437, 7.104, 20.607], [1.762, 1.852, 22.418], [9.457, 1.86, 22.357], [8.13, 5.037, 17.958], [0.324, 5.355, 20.89], [7.801, 10.46, 16.705], [7.016, 8.859, 22.419], [1.762, 5.352, 22.42], [8.116, 2.0, 18.162], [2.484, 7.204, 16.87], [5.378, 1.701, 18.796], [1.309, 1.742, 16.765], [0.327, 8.854, 20.888], [4.158, 7.11, 20.413], [5.351, 5.503, 18.751], [5.286, 8.903, 18.787], [5.405, 7.147, 12.428], [4.317, 10.214, 14.975], [0.104, 1.755, 18.738], [6.373, 5.424, 16.767], [0.327, 1.854, 20.887], [7.018, 1.857, 22.418], [3.854, 8.433, 14.472], [2.752, 8.971, 18.629], [9.221, 10.6, 18.27], [6.449, 1.908, 17.005], [1.762, 8.856, 22.419], [2.719, 10.386, 16.425], [6.686, 7.107, 20.609], [1.44, 10.605, 20.602], [1.281, 5.534, 16.89], [5.186, 7.232, 16.852], [2.89, 5.074, 18.096], [9.455, 5.36, 22.364], [9.436, 3.579, 18.325], [9.457, 8.856, 22.359], [8.163, 7.106, 21.992], [4.157, 3.613, 20.413], [9.41, 7.109, 20.403], [7.015, 5.357, 22.421], [2.908, 3.604, 21.997], [8.163, 10.606, 21.989], [5.574, 1.857, 20.897], [9.413, 10.608, 20.403], [2.909, 10.604, 21.994], [8.081, 8.846, 18.599], [9.113, 7.016, 18.242], [0.07, 8.892, 18.76], [3.905, 7.034, 18.326], [2.909, 7.104, 21.997], [5.575, 8.858, 20.896], [3.912, 10.661, 18.342], [7.684, 7.126, 16.805], [0.056, 5.411, 18.747], [1.362, 8.845, 17.191], [2.154, 5.541, 11.971], [4.023, 3.624, 18.436], [0.376, 3.572, 16.897], [5.25, 10.601, 16.823], [1.175, 5.816, 13.397], [8.66, 1.225, 14.354], [1.632, 2.155, 14.885], [6.355, 9.021, 14.961], [5.256, 7.273, 14.224], [7.587, 10.36, 14.829]]}, "run_times": ["melt and quench of 2 cells with the learned potential PET-MAD, 64 runs (154 atoms): 1,950 to 4,652 s each on 4 vCPUs (AMD EPYC, Intel Xeon).", "r²SCAN relaxation, 128 runs (154 atoms): 86 to 663 s each on 16 vCPUs (AMD EPYC, Intel Xeon).", "HSE06 single point, 4 runs (154 atoms): 330 to 685 s each on 16 vCPUs (AMD EPYC, Intel Xeon)."]}